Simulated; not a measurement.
{"formula": "CuCl", "space_group": "F-43m", "property": "the elastic constants, and the bulk, shear and Young's moduli", "method": {"name": "small strains, starting from the crystal as relaxed in r²SCAN", "program": "our DFT code", "run_in": "r²SCAN", "as_run": ["Our DFT code strained the relaxed crystal, in r²SCAN."], "in_general": "The cell is strained slightly along each independent direction, its atoms are relaxed, and the elastic constants are read from the stresses, in the ground state's own method and magnetic order. The moduli are Hill's means for a dense polycrystal at 0 K. They say how a perfect crystal gives at first, and nothing of when it yields or breaks. Our DFT code, VASP or ABINIT gives the forces and stresses, and our own scripts fit the constants to them. Outside our DFT code they also relax the atoms, and they correct VASP's stress for its cutoff."}, "notes": ["Our DFT code strained the relaxed crystal, in r²SCAN."], "values": {"bulk_modulus_in_GPa": 57, "shear_modulus_in_GPa": 9, "Young's_modulus_in_GPa": 26}, "structure": {"cell": {"a": 5.357}, "sites": [["Cu", "4a", 0, 0, 0], ["Cl", "4c", 0.25, 0.25, 0.25]], "relaxed_in": "r²SCAN", "starting_structure": "a measured one from the Crystallography Open Database"}, "notes_on_the_results": {"notes": ["Elastic constants in GPa (atoms relaxed under strains of about 1%): C₁₁ = 64.0, C₁₂ = 53.3, C₄₄ = 13.4.", "A polycrystal, by Hill's mean: bulk modulus 56.9 GPa, shear modulus 9.3 GPa, Young's modulus 26.4 GPa, Poisson's ratio 0.42."]}, "run_times": {"this_calculation": ["Our DFT code, r²SCAN relaxation in a fixed cell for the elastic constants, 2 runs (2 atoms, 11×11×11 k-mesh, 3 steps): 16 s each on 4 vCPUs (Intel Xeon)."]}}